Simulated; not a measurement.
{"formula": "CaZrS3", "space_group": "Pnma", "property": "point defect", "of": {"defect": "S vacancy", "site": ["S", "4c", 0.4648, 0.25, 0.6253]}, "method": {"name": "HSE06 supercell at one k-point, with the atoms held where r²SCAN left them after a search in PBEsol, and corrected for its size", "program": "VASP 6.6.1, with our DFT code for the band gap and the permittivities, and pydefect 0.10.1 for the correction", "known_error": "Seven anion vacancies' levels were 0.5 eV from measured ones on average."}, "notes": ["A shallow level's depth isn't the hybrid's own, since the model takes its mass and permittivity from the study in r²SCAN.", "The remaining notes are on the crystal's structure and ground state.", "The gap in r²SCAN is typically 20 to 30% too narrow, by our tests."], "caution": "Some of these results are doubtful; see the notes after them.", "values": {"host_band_gap_eV": 2.03, "stable_charges": [2, 1, 0], "further_charges_may_be_stable": true, "transition_levels": [{"charges": "+2/+1", "above_valence_band_eV": 2.01, "below_conduction_band_eV": 0.01, "kind": "shallow donor"}, {"charges": "+1/0", "above_valence_band_eV": 2.03, "below_conduction_band_eV": 0.0, "kind": "shallow donor"}]}, "structure": {"cell": {"a": 7.056, "b": 9.623, "c": 6.556}, "sites": [["Ca", "4c", 0.0921, 0.25, 0.4671], ["Zr", "4a", 0, 0, 0], ["S", "4c", 0.4648, 0.25, 0.6253], ["S", "8d", 0.1904, 0.5635, 0.683]], "relaxed_in": "r²SCAN", "starting_structure": "a calculated one from the Materials Project"}, "ground_state": {"method": "r²SCAN", "program": "our DFT code", "energy_above_hull_meV_per_atom": 29, "magnetic_order": "none"}, "notes_on_the_results": {"notes": ["Charges from +2 to 0 were calculated, in a supercell of 60 atoms whose images lie 9.6 Å apart. There, at one mean-value k-point, away from Γ, VASP relaxed six defect structures with PBEsol, and then, with r²SCAN, the best at each charge that the defect held. A relaxation stops, often at its first step in the second functional, once it is predicted to gain under 4 meV more in the first or 8 meV in the second, and that gain is counted. One that runs out of steps may have up to 50 meV left. The size correction (after Kumagai and Oba) uses a static permittivity of 45 to 46 by axis. Of two sites it is on the one that is lowest at a charge of +2, by 0.27 eV in PBEsol. Its other charges were started only there, and on another site its levels may differ.", "VASP then ran HSE06 on two of the defect's structures and on the perfect cell, with the atoms held. Those are the states that were stable in r²SCAN or might become so, and the hybrid hasn't tested any other charge. The valence-band top is the perfect cell's highest level, moved by r²SCAN's step from its k-point to the true top, and the gap of 2.0 eV is HSE06's by our DFT code.", "As the Fermi level rises through the gap, the defect's charge goes from +2 to +1, then 0. (+2/+1) is shallow: no deeper state of its electron was found, and a hydrogen-like model with a calculated band mass of 0.53 free-electron masses binds it by roughly 0.014 eV. (+1/0) is shallow: no deeper state of its electron was found, and a hydrogen-like model with a calculated band mass of 0.53 free-electron masses binds it by under 0.01 eV. No negative state was found to be stable in the gap.", "Counting from the valence-band top, the study from r²SCAN's energies, in the same gap, has (+2/+1) shallow, about 0.014 eV from the conduction-band bottom by a hydrogen-like model; (+1/0) shallow, under 0.01 eV from the conduction-band bottom by a hydrogen-like model.", "At a charge of +2, its 2 nearest Zr (at first 2.55 Å away) move about 0.35 Å outwards, and its 2 nearest Ca (at first 2.82 Å away) move about 0.15 Å outwards.", "In HSE06 some of the charge is in a band at a charge of +1, so that state is left out.", "No run was made at a negative charge, since the search stops where PBEsol shows no level of the defect's own for more electrons, so such a state isn't ruled out.", "These further numbers aren't settled. A state at a charge of +1 isn't counted, since some of the charge is in a band. If it is counted, then by HSE06's own states, at +2 and +1, (+2/+1) lies 0.22 eV inside the conduction band. The energy of so spread an electron depends on the cell. At its one k-point, the perfect crystal's lowest empty level lies 0.38 eV above the conduction-band bottom, and the electron gains up to 0.10 eV by exchange with itself."]}, "run_times": {"this_property": ["Our DFT code, r²SCAN single point (20 atoms, 24 k-points): 12 s on 4 vCPUs (AMD EPYC).", "Our DFT code, HSE06 single point with band energies (20 atoms, 24 k-points, bands at 5 k-points): 3.0 min on 16 vCPUs (AMD EPYC).", "Our DFT code, r²SCAN single point with band energies (20 atoms, 54 k-points, bands at 4 k-points): 20 s on 4 vCPUs (AMD EPYC).", "Our DFT code, r²SCAN DFPT Γ-point phonons, permittivity and Born charges with their ground state (20 atoms, 36 k-points, 210-point k-mesh for the density and further k-points of its own for the field's response): 2.6 min on 16 vCPUs (AMD EPYC).", "pydefect, finite-size charge corrections, 8 runs: 2 to 3 s each on 4 vCPUs, summing to 17 s.", "Its runs, timed or not, include those on the perfect crystal, and the semilocal search for the defect's structures."]}}